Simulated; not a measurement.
{"film": "amorphous In–Zn oxide (In:Zn = 1:3)", "defect": "a proton", "series": "Protons in whole cells of amorphous In–Ga–Zn oxides, from film to film", "method": "Plane-wave PAW DFT in our DFT code, at the one k-point (¼, ¼, ¼) and at the film's own fixed lattice. r²SCAN found the structures, with the middle of a smooth cutoff at 330 eV in the searches and then at 540 eV. HSE06, DD-PBE0 and HISS are single points at those structures, at 510 eV. DD-PBE0 has 1/ε∞ = 0.252 of exact exchange, by the film's calculated ε∞, and HISS is a double range-separated hybrid. An even number of electrons was relaxed without spin, and then tested for a lower magnetic state in r²SCAN, but not in the hybrids. \"HSE06, relaxed\" has each structure converged again in HSE06. The search alone was at the k-point (½, ½, ½). A site is named by the metals about its O in the perfect film. The proton was relaxed from three starts on every O, and from more on the lower ones, with no anneal of the film. The hydride was relaxed in holes throughout the cell, and again about the lowest. A minimum or a hop wasn't kept if its atoms that move over 0.5 Å are 20 or more, and form a chain across the cell, and so join their own images. A glass can relax for good when it's disturbed. So at low or limiting minima the defect was undone and the film relaxed, and any gain of over 0.05 eV was added back there, and at each minimum that is nearer to that film than to the first. That test can miss a gain, so a low site may still owe some of its depth to one. It can also find a gain that a form hadn't taken, which puts that form too high. H⁻ was also searched at a few single sites of the same cell, at (¼, ¼, ¼) and with its hops. The lowest of those forms count too where, after tests for a chain and for a gain, they lie clearly under the others in r²SCAN or in a hybrid's single point. At −1, H was also searched throughout the cell as a hydroxyl beside two electrons that metals trap, mostly by drawing two metals together as the O between them made way. That search was at (¼, ¼, ¼), and passed over any form whose undoing left the glass itself lower. Each such form has its own correction for images. It had no hops, so how fast it arises is unknown. The table's energies are r²SCAN single points at 540 eV on the search's structures. An O's lowest minimum may also be one that the search for hops came upon, and the low sites were searched hardest. The cell's lowest were relaxed again at 540 eV. A linear fit of ours, of the hybrids' energies to interatomic distances, then picked any further minima of charge +1 that a hybrid might put under the lowest, and up to three of those were converged too. One was passed over if it lay in another relaxed film, or if its own or a neighbour's undoing showed a gain in r²SCAN, or by that fit one of over half its depth in a hybrid. No value is the fit's. A formation energy has the Fermi level at the same method's conduction edge, with the atoms at rest, counts O from ½O₂ and H from ½H₂, and has Kumagai and Oba's correction for a charge's images, as the mean over the cell's converged structures at that charge. The level is the Fermi level at which the lowest forms that were found at the two charges tie, wherever they lie in the cell. It's counted from that edge, so one in the gap is negative. Lengths, charges and harmonic wavenumbers are r²SCAN's. In, Ga and Zn count as bonded to O within 2.65, 2.35 and 2.5 Å, and to H within 2.45, 2.2 and 2.25. A bond to O is broken or made if it passes that by 0.15 Å on both sides.", "film's_making": "The film is modelled by 7 cubic, periodic and stoichiometric cells of 153 atoms, with no surface and no hydrogen of their own. A learned potential cooled each from a melt, at 30 K/ps from 1,900 to 700 K, at no pressure. Most compositions were cooled more slowly, but those like this one then tend to crystallise. 3 more of this film's cells were dropped for beginning to crystallise. r²SCAN relaxed the cells to zero pressure, though a cube keeps a shear stress of about 1 GPa, and aged them: it put a vacancy (neutral, and +2) or a proton at each O, or a hydride beside each metal atom, relaxed, undid that and relaxed again, and kept any form that was over 0.04 eV lower with no O–O or metal–metal bond. A wider search can still find lower ones. A sputtered or ALD film isn't made so, and its structure may differ.", "known_errors": "In six cells of different compositions, r²SCAN's search for the proton went on with more starts at every O and about 70% more hops, which lowered the lowest site in one, by 0.06 eV. An anneal by a learned potential, of 32 ps at up to 900 K, then led to a deeper site in two, by 0.12 and 0.18 eV (9 and 15% of the long-range barrier), or in all six, by up to 0.5, if changes that span the cell count. None of those cells was of lowered density. Some of a site's depth in a hybrid may be a gain of the film's that r²SCAN lacks. The remaining tests were of defects at single sites in such films. Forms in five compositions were relaxed again in cells eight times as large, in r²SCAN at the lower cutoff and with no new search. Some bare vacancies then gave their electrons to the band, and fell by 0.4 to 1.5 eV (30% of r²SCAN's gap or more), so the small cell can hold forms that a film wouldn't. They were all three neutral ones whose filled level lay within 0.3 eV of the conduction edge, three of 13 from there to 0.7, and seven of nine at +1 within 0.6, but none of 13 deeper forms. With electrons kept at the defect, 39 levels moved by 0.05 eV (root mean square; 4% of that gap), and 81 formation energies by 0.06, but 20 others, in which more than five atoms move over 0.5 Å, by 0.18 (15%). At the same structures, 16 r²SCAN levels differed in VASP by 0.04 eV, and 40 formation energies by 0.07 (root mean squares; 3 and 5% of the gap). From each method's conduction edge, 29 levels lay on average 0.57 eV higher in r²SCAN than in the RPA with G₀W₀'s edge, and 0.40 higher in HSE06 (19 and 14% of G₀W₀'s gap). DD-PBE0's and HISS's differed from the RPA's by 2 and 5% of it (root mean squares), though their gaps are 17% wider. Those tests were made before the hydroxyl was searched at −1. With about twice the starts its energy stayed within 0.05 eV at 17 of 24 sites, fell at six, by up to 0.3 eV (about 25% of r²SCAN's gap), and rose at one, by 0.4. A site then also starts from the whole cell's other minima, which lowered about one in eight, by a median of 0.3 eV and up to 1.2. Others may be missed by as much. In cells eight times as large, 20 forms with two electrons trapped beside one H were relaxed again too. Five of the nine whose filled level lay over r²SCAN's conduction edge or within 0.3 eV of it gave them to the band, but none of 11 deeper ones. With their electrons kept, their levels moved by 0.05 eV (root mean square; 3% of r²SCAN's gap). With the hydroxyl, 13 r²SCAN levels differed in VASP by 0.02 eV (2% of the gap), and 11 lay on average 0.57 eV over the RPA's, HSE06's 0.36 over, DD-PBE0's 0.04 under and HISS's 0.06 over (19, 12, 1 and 2% of G₀W₀'s gap). The correction for images puts its whole charge at the H, which by a model of two point charges lowers its level by about 0.02 eV.", "lab_check": "We found no measured thermodynamic level or formation energy of this defect in an amorphous film, so those and their trends with composition are unchecked. r²SCAN and HSE06 make H a shallow donor in crystalline ZnO, In₂O₃ and β-Ga₂O₃, as H or muonium is observed to be, while DD-PBE0 and HISS put its (+1/−1) level 0.3 eV under β-Ga₂O₃'s conduction edge. In dense amorphous InGaZnO₄ each method makes the lowest H⁺ stabler than the lowest H⁻ up to the conduction edge, in all eight cells, and in HSE06 no neutral atom was stable at any of 58 sites, as measured carriers and muons imply. A hydroxyl beside two trapped electrons, which was searched after that check, is stabler than the cell's lowest H⁺ at the edge in one of them in DD-PBE0 and HISS, and in none in r²SCAN or HSE06. With no bar set, H⁻'s filled level there (at the 50 or so sites where it stood out from the valence band) was on average 27% shallower in HSE06 than a measured state that grows with H but may be OH's, and 3 to 6% deeper in HISS and DD-PBE0. Five of hydrogen's harmonic wavenumbers in crystalline ZnO and In₂O₃ were 5.3% from measured ones in r²SCAN (root mean square, with the stretches' anharmonicity taken out), which just misses our bar of 5%. HSE06's gap of amorphous InGaZnO₄ is 21% under measured ones, and DD-PBE0's and HISS's are 8 to 9% over.", "cell": {"name": "cell 6", "atoms": "In18 Zn54 O81", "side_Å": 12.46, "film's_density_g/cm³": 6.03, "defects_per_cm³": "5e+20"}, "table_in_r²SCAN": {"columns": "the O and its metals; and at its lowest minimum, H's distances to that O and to the next in Å, the furthest move of an atom of the film in Å, and the energy. Energies are in eV, over the table's lowest.", "rows": ["72 InZn3 0.968 2.63 0.5 1.53", "73 Zn3 0.973 2.10 0.3 0.69", "74 In2Zn2 0.976 1.96 0.3 1.41", "75 InZn3 0.980 2.04 0.5 1.34", "76 InZn3 1.019 1.60 2.0 0.30", "77 Zn4 0.972 2.58 1.0 1.03", "78 In2Zn2 0.997 1.76 1.4 0.86", "79 Zn4 0.993 1.70 1.0 1.07", "80 InZn3 1.015 1.63 0.9 1.19", "81 InZn3 0.971 2.34 0.7 1.86", "82 In2Zn2 0.981 1.74 0.6 0.61", "83 Zn4 0.972 2.10 1.0 0.75", "84 Zn4 1.022 1.51 0.5 0.57", "85 InZn3 0.991 1.82 0.8 0.89", "86 In3Zn 0.998 1.65 1.0 1.45", "87 InZn3 1.005 1.66 1.1 0.39", "88 InZn3 1.041 1.49 0.9 1.05", "89 In3Zn 0.980 1.95 0.5 1.04", "90 In2Zn 0.991 1.94 0.5 0.98", "91 InZn3 0.971 1.95 0.7 1.21", "92 InZn3 1.018 1.62 0.7 1.58", "93 In4 0.972 2.16 0.3 1.49", "94 InZn3 0.969 2.17 1.0 1.77", "95 InZn3 1.005 1.73 0.8 1.41", "96 InZn3 0.981 1.90 0.6 1.10", "97 InZn3 0.975 2.11 0.4 1.31", "98 InZn2 1.000 1.65 2.5 0.06", "99 InZn3 0.995 1.79 2.1 0.82", "100 Zn4 1.037 1.52 2.5 0.24", "101 InZn3 0.988 1.68 1.5 0.52", "102 Zn4 0.974 2.19 1.7 0.91", "103 Zn4 1.004 1.87 0.7 1.29", "104 Zn4 0.980 1.85 1.0 0.65", "105 InZn3 0.986 2.02 1.1 1.27", "106 InZn3 0.971 2.43 0.5 0.68", "107 In2Zn2 1.000 1.77 0.7 1.30", "108 InZn3 0.983 2.15 0.9 0.87", "109 Zn4 0.996 1.86 1.8 1.19", "110 In2Zn2 0.980 2.03 0.9 0.96", "111 InZn3 1.028 1.58 1.8 1.32", "112 In2Zn2 0.970 2.43 0.7 1.34", "113 In3Zn 0.984 1.94 0.5 1.03", "114 InZn2 0.980 2.14 0.4 0.86", "115 In2Zn2 0.984 1.87 0.5 1.91", "116 In3Zn 0.976 2.21 0.5 1.21", "117 In3Zn 1.022 1.52 0.4 1.48", "118 InZn3 0.969 2.07 0.7 0.78", "119 In2Zn2 1.003 1.75 0.4 1.99", "120 Zn4 1.010 1.64 1.2 0.00", "121 InZn3 0.990 1.84 0.8 0.49", "122 Zn4 1.042 1.49 0.8 1.47", "123 Zn4 0.971 2.63 0.7 1.27", "124 InZn3 1.053 1.46 0.6 1.81", "125 InZn3 0.982 2.12 0.9 0.63", "126 InZn2 1.024 1.52 0.8 0.78", "127 InZn3 1.074 1.43 0.6 1.20", "128 InZn3 1.010 1.60 1.4 1.22", "129 Zn4 1.055 1.45 0.8 1.51", "130 Zn3 1.051 1.48 2.1 0.38", "131 In2Zn2 0.970 2.32 0.9 1.11", "132 Zn3 1.021 1.56 0.2 0.67", "133 In2Zn 1.041 1.53 1.1 0.56", "134 Zn4 0.975 2.49 0.6 1.21", "135 Zn4 0.975 2.00 0.4 0.93", "136 In4 1.009 1.65 0.3 1.49", "137 InZn3 0.981 2.01 0.8 1.92", "138 In2Zn2 0.970 2.18 0.6 1.03", "139 InZn3 0.969 2.39 0.3 1.58", "140 InZn3 0.992 1.76 0.7 1.12", "141 In3Zn 0.977 1.98 0.3 1.88", "142 In3Zn 1.014 1.53 0.7 0.96", "143 In2Zn2 0.966 2.58 0.8 1.22", "144 InZn3 1.005 1.61 1.0 1.27", "145 Zn4 1.006 1.61 0.9 1.32", "146 InZn3 0.974 2.11 1.6 1.08", "147 InZn2 0.999 1.79 0.6 0.77", "148 InZn3 0.988 1.95 0.9 0.91", "149 InZn3 1.006 1.67 1.1 0.79", "150 InZn2 0.979 1.96 0.3 0.79", "151 In2Zn2 1.039 1.54 0.7 1.06", "152 In2Zn2 0.989 1.85 0.6 0.68"], "mean_eV": 1.07, "standard_deviation_eV": 0.43, "mean_by_metals_eV": {"Zn3": "0.58 at 3 sites", "InZn2": "0.65 at 5 sites", "Zn4": "0.96 at 16 sites", "InZn3": "1.13 at 33 sites", "In2Zn2": "1.19 at 13 sites", "In3Zn": "1.29 at 7 sites"}}, "cell's_gap_eV": {"r²SCAN": 0.94, "HSE06": 2.08, "DD-PBE0": 2.78, "HISS": 2.96, "HSE06, relaxed": 2.11}, "lowest_at_charge_+1": [{"site": "O 120 (Zn4)", "its_metals_in_the_perfect_film_(and_how_many_O_each_has)": "Zn at 1.89 Å (4 O), Zn at 1.98 Å (4 O), Zn at 2.07 Å (4 O), Zn at 2.21 Å (4 O)", "hydrogen_is": "a hydroxyl", "hydrogen": [{"nearest_O_Å": 1.011, "next_O_Å": 1.64, "between_those_O_Å": 2.63, "nearest_O's_metals": "Zn at 1.96 Å (4 O), Zn at 2.03 Å (4 O), Zn at 2.12 Å (4 O)", "Bader_charge_e": 0.63}], "H's_wavenumbers_cm⁻¹": [2834, 1188, 1051], "film's_change": {"furthest_move": "O by 1.17 Å", "move_over_0.5_Å": "6 O, 5 Zn and 1 In", "bonds_broken": "1 In–O and 4 Zn–O", "bonds_made": "2 In–O and 5 Zn–O"}, "atoms_within_3.5_Å_xyz": "H 0.00 0.00 0.00; O 0.22 -0.32 0.94; O -0.58 0.75 -1.34; Zn 0.54 1.46 1.86; Zn -1.74 -0.55 1.73; Zn 1.23 -1.98 1.09; Zn -0.55 -0.88 -2.48; Zn 0.25 2.52 -1.11; O 1.38 2.52 0.55; In -2.68 0.67 -1.15; O -2.31 -1.86 0.49; O -2.75 1.07 0.94; O 0.13 -2.62 -1.91; Zn -1.08 -3.05 -0.30", "formation_energy_eV": {"r²SCAN": -1.74, "HSE06": -1.49, "DD-PBE0": -1.18, "HISS": -0.96, "HSE06, relaxed": -1.46}}, {"site": "O 98 (InZn2)", "its_metals_in_the_perfect_film_(and_how_many_O_each_has)": "Zn at 1.93 Å (4 O), Zn at 1.93 Å (4 O), In at 2.02 Å (4 O)", "hydrogen_is": "a hydroxyl", "hydrogen": [{"nearest_O_Å": 1.0, "next_O_Å": 1.65, "between_those_O_Å": 2.62, "nearest_O's_metals": "Zn at 1.94 Å (4 O), In at 2.07 Å (6 O)", "Bader_charge_e": 0.62}], "H's_wavenumbers_cm⁻¹": [2989, 1183, 938], "film's_change": {"furthest_move": "Zn by 2.53 Å", "move_over_0.5_Å": "3 Zn, 3 In and 3 O", "bonds_broken": "2 In–O and 6 Zn–O", "bonds_made": "4 In–O and 6 Zn–O"}, "atoms_within_3.5_Å_xyz": "H 0.00 0.00 0.00; O 0.76 0.26 0.60; O -0.89 -0.78 -1.15; Zn 0.37 -2.22 -0.68; Zn 1.08 -1.00 2.04; In 0.63 2.25 1.14; O 2.03 -1.32 -1.37; In 1.98 0.75 -1.91; Zn -2.73 -0.42 -0.87; O -1.13 2.77 -0.18; O 1.50 -2.52 0.93; O 1.51 2.53 -0.92; Zn -0.65 -0.44 -3.07; O -0.89 1.64 2.78; O -0.68 -1.54 2.91; O 0.29 1.29 -3.22", "formation_energy_eV": {"r²SCAN": -1.68, "HSE06": -1.43, "DD-PBE0": -1.13, "HISS": -1.06, "HSE06, relaxed": -1.41}}], "lowest_H⁻_at_charge_−1,_from_151_starts": [{"hydrogen_is": "H on metal", "hydrogen": [{"nearest_O_Å": 2.475, "its_metals": "Zn at 1.64 Å (3 O), Zn at 1.68 Å (3 O)", "Bader_charge_e": -0.41}], "H's_wavenumbers_cm⁻¹": [1614, 1127, 604], "film's_change": {"furthest_move": "O by 1.23 Å", "move_over_0.5_Å": "2 O", "bonds_broken": "2 Zn–O", "bonds_made": "1 Zn–O"}, "atoms_within_3.5_Å_xyz": "H 0.00 0.00 0.00; Zn 0.50 1.23 0.95; Zn -1.67 -0.06 -0.12; O -1.36 -0.57 -1.99; O 0.17 0.08 2.58; Zn 0.46 -0.55 -2.57; O -0.60 -2.65 0.22; O 1.40 1.20 -2.14; In 0.19 -2.09 2.05; O -2.35 1.29 1.24; O -0.03 3.04 0.20; O 2.37 1.64 1.01; O 2.24 -1.70 1.21; Zn 2.66 -1.60 -0.70; O 1.41 -2.16 -2.07; Zn 2.93 -0.01 1.84; Zn -1.99 2.85 0.19", "formation_energy_eV": {"r²SCAN": 1.1, "HSE06": 0.97, "DD-PBE0": 0.65, "HISS": 0.62, "HSE06, relaxed": 0.94}, "notes": ["It came from the search at a single site, whose runs are in that one's record.", "The film doesn't go back once this form is undone, but in r²SCAN stays 0.16 eV over where it began, which could hide a gain of its own."]}, {"hydrogen_is": "H on metal", "hydrogen": [{"nearest_O_Å": 2.677, "its_metals": "Zn at 1.71 Å (3 O), Zn at 1.81 Å (3 O)", "Bader_charge_e": -0.46}], "H's_wavenumbers_cm⁻¹": [1386, 759, 575], "film's_change": {"furthest_move": "O by 1.20 Å", "move_over_0.5_Å": "3 O and 2 Zn", "bonds_broken": "2 Zn–O"}, "atoms_within_3.5_Å_xyz": "H 0.00 0.00 0.00; Zn 0.07 -1.08 1.32; Zn 0.07 0.25 -1.79; Zn -2.32 0.61 0.13; O -0.68 -1.48 -2.13; O -0.76 0.27 2.60; O -1.60 2.34 0.34; O 1.95 0.62 -2.00; Zn -0.59 2.15 1.96; O 2.91 -0.40 0.58; Zn 2.60 -1.05 -1.25; O -0.17 -2.96 0.97; O -2.88 -0.95 0.99; O 1.60 -1.32 2.56; In 2.29 0.73 2.32; Zn -0.55 3.12 -1.06; O -0.49 1.95 -2.75; O -2.91 0.48 -1.71; In -0.20 -3.26 -1.15", "formation_energy_eV": {"r²SCAN": 1.12, "HSE06": 1.04, "DD-PBE0": 0.72, "HISS": 0.74, "HSE06, relaxed": 1.0}}, {"hydrogen_is": "H on metal", "hydrogen": [{"nearest_O_Å": 2.622, "its_metals": "Zn at 1.63 Å (3 O), Zn at 1.80 Å (4 O)", "Bader_charge_e": -0.42}], "H's_wavenumbers_cm⁻¹": [1500, 950, 592], "film's_change": {"furthest_move": "O by 1.30 Å", "move_over_0.5_Å": "1 O and 1 Zn", "bonds_broken": "1 Zn–O", "bonds_made": "1 Zn–O"}, "atoms_within_3.5_Å_xyz": "H 0.00 0.00 0.00; Zn 0.92 0.46 -1.27; Zn 0.87 -0.77 1.37; O 1.36 -2.24 -0.04; O -0.18 0.68 2.56; Zn -1.93 0.87 1.76; O 0.38 2.32 -1.72; Zn -0.45 -2.92 -0.45; O -2.47 1.73 0.04; O 2.74 1.10 -0.97; O 0.98 -0.66 -2.99; O -1.47 -2.17 -1.89; Zn -1.07 3.08 -0.46; Zn -0.98 -0.78 -3.09; O 2.68 -0.11 2.01; Zn 1.61 -2.30 -2.02", "formation_energy_eV": {"r²SCAN": 1.18, "HSE06": 1.12, "DD-PBE0": 0.81, "HISS": 0.85, "HSE06, relaxed": 1.1}}], "level_(+1/−1)_with_H⁻_alone_at_−1,_from_the_conduction_edge_eV": {"r²SCAN": 1.42, "HSE06": 1.23, "DD-PBE0": 0.91, "HISS": 0.84, "HSE06, relaxed": 1.2}, "methods_agree_on_its_sign": true, "lowest_hydroxyls_beside_two_trapped_electrons_at_charge_−1,_from_405_starts": [{"hydrogen_is": "a hydroxyl", "hydrogen": [{"nearest_O_Å": 0.974, "next_O_Å": 2.15, "between_those_O_Å": 2.91, "nearest_O's_metals": "Zn at 2.05 Å (4 O), In at 2.23 Å (6 O), In at 2.27 Å (4 O)", "Bader_charge_e": 0.6}], "trapped_electrons": {"of_the_highest_filled_level": "In with 4 O has 17% (and gains 0.62 e), Zn with 3 O has 16% (and gains 0.44 e)", "closest_of_those_metals": "In–Zn at 2.55 Å, against 3.37 in the perfect film"}, "H's_wavenumbers_cm⁻¹": [3600, 838, 724], "film's_change": {"furthest_move": "O by 1.96 Å", "move_over_0.5_Å": "4 O, 1 Zn and 1 In", "bonds_broken": "2 In–O and 2 Zn–O", "bonds_made": "3 In–O and 2 Zn–O"}, "atoms_within_3.5_Å_xyz": "H 0.00 0.00 0.00; O -0.16 0.86 -0.42; O -1.22 -1.35 1.14; O 0.62 0.49 2.34; In -2.42 0.79 -0.34; Zn 0.02 1.11 -2.44; In 0.12 2.46 1.12; O 0.71 -2.53 -1.00; Zn -1.44 0.01 2.51; Zn -0.16 -2.85 0.74; Zn 1.74 -1.08 2.13; O -1.91 1.91 1.47; O 3.16 -0.73 0.59; O 1.26 -0.24 -3.07; O -1.92 1.06 -2.55; Zn 3.07 1.20 0.71; Zn 0.31 -1.92 -2.79", "formation_energy_eV": {"r²SCAN": 1.03, "HSE06": 0.94, "DD-PBE0": 0.62, "HISS": 0.74, "HSE06, relaxed": 0.91}, "notes": ["Here, in r²SCAN, the highest filled level lies over the conduction edge or within 0.3 eV of it, so in a larger cell the band may take its electrons.", "It came from the search at a single site, whose runs are in that one's record.", "The film doesn't go back once this form is undone, but in r²SCAN stays 2.28 eV over where it began, which could hide a gain of its own."]}, {"hydrogen_is": "a hydroxyl", "hydrogen": [{"nearest_O_Å": 0.969, "next_O_Å": 2.36, "between_those_O_Å": 3.15, "nearest_O's_metals": "Zn at 2.00 Å (4 O), Zn at 2.00 Å (4 O)", "Bader_charge_e": 0.55}], "trapped_electrons": {"of_the_highest_filled_level": "In with 4 O has 16% (and gains 0.63 e), Zn with 3 O has 16% (and gains 0.40 e)", "closest_of_those_metals": "In–Zn at 2.71 Å, against 3.37 in the perfect film"}, "H's_wavenumbers_cm⁻¹": [3669, 912, 660], "film's_change": {"furthest_move": "O by 1.69 Å", "move_over_0.5_Å": "1 O", "bonds_broken": "1 In–O and 1 Zn–O"}, "atoms_within_3.5_Å_xyz": "H 0.00 0.00 0.00; O -0.74 -0.61 -0.14; O 1.33 0.75 1.80; Zn 0.04 -1.94 -1.41; Zn -2.28 0.65 -0.34; O 1.83 -1.29 -1.00; Zn 2.24 -0.83 0.92; O 1.21 2.21 -0.97; O -1.78 1.53 1.35; In 1.22 0.54 -2.41; In -0.48 0.24 2.74; Zn 1.42 2.60 1.08; O -1.17 -1.76 2.53; Zn -0.06 -3.06 1.48", "formation_energy_eV": {"r²SCAN": 1.13, "HSE06": 0.95, "DD-PBE0": 0.64, "HISS": 0.7, "HSE06, relaxed": 0.92}, "notes": ["Here, in r²SCAN, the highest filled level lies over the conduction edge or within 0.3 eV of it, so in a larger cell the band may take its electrons."]}, {"hydrogen_is": "a hydroxyl", "hydrogen": [{"nearest_O_Å": 0.973, "next_O_Å": 2.25, "between_those_O_Å": 2.92, "nearest_O's_metals": "Zn at 2.01 Å (4 O), In at 2.19 Å (4 O), Zn at 2.37 Å (5 O)", "Bader_charge_e": 0.57}], "trapped_electrons": {"of_the_highest_filled_level": "In with 4 O has 20% (and gains 0.72 e), In with 4 O has 11% (and gains 0.30 e)", "closest_of_those_metals": "In–In at 3.02 Å, against 3.60 in the perfect film"}, "H's_wavenumbers_cm⁻¹": [3626, 853, 758], "film's_change": {"furthest_move": "O by 1.65 Å", "move_over_0.5_Å": "1 O", "bonds_broken": "1 In–O"}, "atoms_within_3.5_Å_xyz": "H 0.00 0.00 0.00; O 0.01 -0.20 0.95; O 0.40 -1.50 -1.63; O -2.08 -0.02 -1.05; Zn 1.29 -1.97 0.04; Zn 0.09 1.61 1.82; In -2.15 -0.38 1.28; O -0.58 2.53 0.21; Zn -1.34 1.84 -1.44; O 2.71 -0.59 -0.02; Zn 0.91 -0.18 -2.89; In -1.66 -1.86 -1.96; Zn 2.86 1.03 -1.07; O -0.11 1.46 -2.93; Zn 2.77 -0.12 1.87", "formation_energy_eV": {"r²SCAN": 1.12, "HSE06": 0.92, "DD-PBE0": 0.61, "HISS": 0.77, "HSE06, relaxed": 0.72}, "notes": ["Here, in r²SCAN, the highest filled level lies over the conduction edge or within 0.3 eV of it, so in a larger cell the band may take its electrons.", "Converging it again in HSE06 moved an atom by 0.9 Å, to another structure, whose energy is the one given."]}, {"hydrogen_is": "a hydroxyl", "hydrogen": [{"nearest_O_Å": 0.968, "next_O_Å": 2.6, "between_those_O_Å": 2.98, "nearest_O's_metals": "Zn at 1.99 Å (4 O), In at 2.35 Å (6 O), Zn at 2.42 Å (5 O)", "Bader_charge_e": 0.55}], "trapped_electrons": {"of_the_highest_filled_level": "In with 4 O has 19% (and gains 0.66 e), Zn with 3 O has 12% (and gains 0.27 e)", "closest_of_those_metals": "In–Zn at 2.82 Å, against 3.37 in the perfect film"}, "H's_wavenumbers_cm⁻¹": [3711, 817, 598], "film's_change": {"furthest_move": "O by 1.96 Å", "move_over_0.5_Å": "1 O", "bonds_broken": "1 In–O and 1 Zn–O", "bonds_made": "1 In–O"}, "atoms_within_3.5_Å_xyz": "H 0.00 0.00 0.00; O -0.91 -0.26 -0.18; Zn -0.95 -0.74 -2.12; O 1.21 -2.26 0.47; O 1.68 0.59 1.99; Zn -1.77 0.43 1.97; Zn 1.00 -1.24 2.18; In -1.02 -2.49 0.57; O 1.51 2.25 -0.66; O -0.92 -1.32 2.37; In -0.73 2.71 -0.65; O -1.12 2.23 1.45; Zn 2.82 1.37 0.57; Zn 0.62 2.14 2.29; O 0.54 0.04 -3.21; O -1.22 -2.59 -1.58; Zn 1.27 1.68 -2.51; Zn 2.95 -1.69 -0.37", "formation_energy_eV": {"r²SCAN": 1.26, "HSE06": 1.18, "DD-PBE0": 0.89, "HISS": 1.17, "HSE06, relaxed": 1.13}, "notes": ["Here, in r²SCAN and HSE06, the highest filled level lies over the conduction edge or within 0.3 eV of it, so in a larger cell the band may take its electrons.", "The film doesn't go back once this form is undone, but in r²SCAN stays 0.19 eV over where it began, which could hide a gain of its own."]}], "that_level_with_the_lower_of_H⁻_and_a_hydroxyl_beside_two_trapped_electrons_eV": {"r²SCAN": 1.39, "HSE06": 1.2, "DD-PBE0": 0.9, "HISS": 0.84, "HSE06, relaxed": 1.09}, "methods_agree_on_that_one's_sign": true, "note_on_it": "In r²SCAN it rests on a shallow trap, whose electrons the band may take in a larger cell.", "notes": ["The defect was undone at 69 minima of charge +1, and the film gained under 0.05 eV at each."], "run_times": ["rough r²SCAN relaxations of a search, in our DFT code, 174 runs (153 to 154 atoms): 88 to 2,186 s each on 4 vCPUs (AMD EPYC, Intel Xeon).", "r²SCAN single points at the search's sites, with the search for lower states, in our DFT code, 4 runs (154 atoms): 28 to 74 s each on one H200.", "r²SCAN relaxation and single point, in our DFT code, 9 runs (154 atoms): 11 to 16 s each on one H200.", "single points in HSE06, DD-PBE0, HISS, with the search for lower states, in our DFT code, 20 runs (153 to 154 atoms): 33 to 56 s each on one H200.", "HSE06 relaxation and single point, in our DFT code, 10 runs (153 to 154 atoms): 17 to 20 s each on one H200.", "r²SCAN relaxation and single point, in our DFT code, 5 runs (153 to 154 atoms): 204 to 698 s each on 8 vCPUs (AMD EPYC, Intel Xeon).", "rough r²SCAN relaxations of a search, in our DFT code (153 atoms): 47 s on 8 vCPUs (AMD EPYC).", "single points in r²SCAN, HSE06, DD-PBE0, HISS, with the search for lower states, in our DFT code (153 atoms): 91 s on one H200.", "single points in HSE06, with the search for lower states, in our DFT code (153 atoms): 29 s on one H200.", "the whole cell's rough r²SCAN force constants, by finite differences, in our DFT code, 17 runs (154 atoms): 92 to 119 s each on one H200.", "r²SCAN saddle search and single point, in our DFT code, 10 runs (154 atoms): 12 to 16 s each on one H200.", "HSE06 saddle search and single point, in our DFT code, 10 runs (154 atoms): 21 to 56 s each on one H200.", "the molecule H₂ in each method, in our DFT code (2 atoms): 55 s on one H200.", "r²SCAN saddle search and single point, in our DFT code, 3 runs (154 atoms): 168 to 349 s each on 8 vCPUs (AMD EPYC, Intel Xeon).", "single points in HSE06, DD-PBE0, HISS, with the search for lower states, in our DFT code, 6 runs (154 atoms): 38 to 53 s each on one H100.", "HSE06 saddle search and single point, in our DFT code, 3 runs (154 atoms): 23 to 33 s each on one H100.", "the whole cell's rough r²SCAN force constants, by finite differences, in our DFT code, 3 runs (154 atoms): 134 to 144 s each on one H100.", "r²SCAN force constants by finite differences, in our DFT code, 9 runs (154 atoms): 9 to 17 s each on one H200.", "HSE06 relaxation and single point, in our DFT code, 3 runs (154 atoms): 27 to 44 s each on one H100.", "r²SCAN force constants by finite differences, in our DFT code, 3 runs (154 atoms): 296 to 895 s each on 8 vCPUs (AMD EPYC, Intel Xeon)."]}